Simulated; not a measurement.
{"formula": "Ti4CoBi2", "space_group": "I4/mcm", "property": "shifts of the vibrations at Γ with pressure", "method": {"name": "harmonic modes at Γ, from force constants by displacements in r²SCAN, in cells with 2% less and more volume, with the shape and atoms relaxed, in the same magnetic order", "program": "The DFT code, with our own scripts for the modes and their slopes", "known_error": "In our only test on a metal, Sb, the slope was nearly twice the measured one, while in 14 insulators without moments, half of 62 measured slopes, all under 10 cm⁻¹ per GPa, were met within 0.4."}, "notes": ["A Grüneisen parameter is −d ln ν/d ln V, and a slope is that times the frequency over the bulk modulus, both at zero pressure and 0 K.", "In our tests, two codes' Grüneisen parameters differed by up to 0.15 for lines above 170 cm⁻¹, and mostly by up to 0.4 for those from 90 to 150, and none under 90 was compared. For a line near 90 cm⁻¹ that pressure softens fast, they were −5.9 and −4.4.", "In our tests on 20 non-magnetic metals in r²SCAN, 1.5 times the k-points along each axis changed the highest line's Grüneisen parameter by 3% or less in 18, and by 10 and 14% in the other two.", "The magnetic order lowers the symmetry, and so splits some lines. Their means are given.", "The k-points can move a metal's low modes far: in our tests a denser mesh raised one by half in one metal, and made a large imaginary one real in another.", "The vibrations are calculated without spin–orbit coupling, which can shift them with such heavy atoms."], "caution": "Some of these results are doubtful; see the notes after them.", "values": {"highest_mode_slope_cm-1_per_GPa": 5.0, "highest_mode_gruneisen_parameter": 1.22, "least_gruneisen_parameter_of_modes_from_50_cm-1": 0.8, "modes": [{"frequency_cm-1": 72, "symmetry": "B2g", "allowed_in": "Raman", "gruneisen_parameter": 0.8, "slope_cm-1_per_GPa": 0.7, "kinetic_energy_and_motion": "Bi 97%"}, {"frequency_cm-1": 76, "symmetry": "Eg", "allowed_in": "Raman", "gruneisen_parameter": 1.6, "slope_cm-1_per_GPa": 1.4, "kinetic_energy_and_motion": "Bi 93%"}, {"frequency_cm-1": 77, "symmetry": "B1u", "allowed_in": "neither Raman nor infrared", "gruneisen_parameter": 2.2, "slope_cm-1_per_GPa": 2.0, "kinetic_energy_and_motion": "Bi 97%"}, {"frequency_cm-1": 78, "symmetry": "Eu", "allowed_in": "infrared", "gruneisen_parameter": 1.2, "slope_cm-1_per_GPa": 1.1, "kinetic_energy_and_motion": "Bi 69%, Co 23%"}, {"frequency_cm-1": 81, "symmetry": "A1g", "allowed_in": "Raman", "gruneisen_parameter": 1.2, "slope_cm-1_per_GPa": 1.2, "kinetic_energy_and_motion": "Bi 95%"}, {"frequency_cm-1": 86, "symmetry": "B1g", "allowed_in": "Raman", "gruneisen_parameter": 1.5, "slope_cm-1_per_GPa": 1.5, "kinetic_energy_and_motion": "Bi 82%, Ti 18%"}, {"frequency_cm-1": 91, "symmetry": "A2u", "allowed_in": "infrared", "gruneisen_parameter": 2.1, "slope_cm-1_per_GPa": 2.2, "kinetic_energy_and_motion": "Co 83%, Bi 16%"}, {"frequency_cm-1": 107, "symmetry": "A2g", "allowed_in": "neither Raman nor infrared", "gruneisen_parameter": 2.2, "slope_cm-1_per_GPa": 2.7, "kinetic_energy_and_motion": "Bi 99%"}, {"frequency_cm-1": 113, "symmetry": "Eu", "allowed_in": "infrared", "gruneisen_parameter": 1.1, "slope_cm-1_per_GPa": 1.5, "kinetic_energy_and_motion": "Co 49%, Bi 41%"}, {"frequency_cm-1": 126, "symmetry": "A2u", "allowed_in": "infrared", "gruneisen_parameter": 2.3, "slope_cm-1_per_GPa": 3.4, "kinetic_energy_and_motion": "Ti 71%, Bi 21%; stretches Ti–Bi"}, {"frequency_cm-1": 133, "symmetry": "Eg", "allowed_in": "Raman", "gruneisen_parameter": 1.5, "slope_cm-1_per_GPa": 2.4, "kinetic_energy_and_motion": "Ti 92%; stretches Ti–Bi"}, {"frequency_cm-1": 144, "symmetry": "Eg", "allowed_in": "Raman", "gruneisen_parameter": 1.0, "slope_cm-1_per_GPa": 1.8, "kinetic_energy_and_motion": "Co 98%"}, {"frequency_cm-1": 153, "symmetry": "A2g", "allowed_in": "neither Raman nor infrared", "gruneisen_parameter": 1.8, "slope_cm-1_per_GPa": 3.2, "kinetic_energy_and_motion": "Ti 99%; stretches Ti–Bi"}, {"frequency_cm-1": 168, "symmetry": "Eu", "allowed_in": "infrared", "gruneisen_parameter": 2.2, "slope_cm-1_per_GPa": 4.4, "kinetic_energy_and_motion": "Ti 72%, Bi 24%; stretches Ti–Bi"}, {"frequency_cm-1": 183, "symmetry": "Eu", "allowed_in": "infrared", "gruneisen_parameter": 1.26, "slope_cm-1_per_GPa": 2.7, "kinetic_energy_and_motion": "Ti 94%"}, {"frequency_cm-1": 184, "symmetry": "B2g", "allowed_in": "Raman", "gruneisen_parameter": 2.1, "slope_cm-1_per_GPa": 4.5, "kinetic_energy_and_motion": "Ti 99%"}, {"frequency_cm-1": 187, "symmetry": "B2u", "allowed_in": "neither Raman nor infrared", "gruneisen_parameter": 1.96, "slope_cm-1_per_GPa": 4.3, "kinetic_energy_and_motion": "Ti 100%; stretches Ti–Bi"}, {"frequency_cm-1": 187, "symmetry": "A2g", "allowed_in": "neither Raman nor infrared", "gruneisen_parameter": 1.44, "slope_cm-1_per_GPa": 3.1, "kinetic_energy_and_motion": "Ti 97%"}, {"frequency_cm-1": 192, "symmetry": "B1u", "allowed_in": "neither Raman nor infrared", "gruneisen_parameter": 1.31, "slope_cm-1_per_GPa": 2.9, "kinetic_energy_and_motion": "Ti 97%; stretches Ti–Bi"}, {"frequency_cm-1": 193, "symmetry": "B1g", "allowed_in": "Raman", "gruneisen_parameter": 1.9, "slope_cm-1_per_GPa": 4.3, "kinetic_energy_and_motion": "Ti 88%; stretches Ti–Bi"}, {"frequency_cm-1": 221, "symmetry": "A1g", "allowed_in": "Raman", "gruneisen_parameter": 1.19, "slope_cm-1_per_GPa": 3.1, "kinetic_energy_and_motion": "Ti 95%; stretches Ti–Bi"}, {"frequency_cm-1": 227, "symmetry": "B2g", "allowed_in": "Raman", "gruneisen_parameter": 1.21, "slope_cm-1_per_GPa": 3.2, "kinetic_energy_and_motion": "Ti 98%; stretches Ti–Bi"}, {"frequency_cm-1": 234, "symmetry": "Eu", "allowed_in": "infrared", "gruneisen_parameter": 1.4, "slope_cm-1_per_GPa": 3.8, "kinetic_energy_and_motion": "Ti 99%; stretches Ti–Bi"}, {"frequency_cm-1": 235, "symmetry": "Eg", "allowed_in": "Raman", "gruneisen_parameter": 1.6, "slope_cm-1_per_GPa": 4.4, "kinetic_energy_and_motion": "Ti 99%; stretches Ti–Bi"}, {"frequency_cm-1": 244, "symmetry": "B1g", "allowed_in": "Raman", "gruneisen_parameter": 1.25, "slope_cm-1_per_GPa": 3.6, "kinetic_energy_and_motion": "Ti 94%; stretches Ti–Bi"}, {"frequency_cm-1": 249, "symmetry": "Eu", "allowed_in": "infrared", "gruneisen_parameter": 1.47, "slope_cm-1_per_GPa": 4.3, "kinetic_energy_and_motion": "Ti 88%; stretches Ti–Bi"}, {"frequency_cm-1": 262, "symmetry": "A1g", "allowed_in": "Raman", "gruneisen_parameter": 1.16, "slope_cm-1_per_GPa": 3.5, "kinetic_energy_and_motion": "Ti 100%"}, {"frequency_cm-1": 263, "symmetry": "A1u", "allowed_in": "neither Raman nor infrared", "gruneisen_parameter": 1.4, "slope_cm-1_per_GPa": 4.3, "kinetic_energy_and_motion": "Ti 100%; stretches Ti–Bi"}, {"frequency_cm-1": 347, "symmetry": "A2g", "allowed_in": "neither Raman nor infrared", "gruneisen_parameter": 1.22, "slope_cm-1_per_GPa": 5.0, "kinetic_energy_and_motion": "Co 97%"}], "bulk_modulus_GPa": 85, "percent_change_of_axes_for_1_percent_of_volume": {"a": 0.38, "c": 0.24}}, "structure": {"cell": {"a": 10.568, "c": 4.858}, "sites": [["Ti", "16k", 0.0809, 0.1926, 0], ["Co", "4a", 0, 0, 0.25], ["Bi", "8h", 0.1411, 0.6411, 0]], "relaxed_in": "r²SCAN", "starting_structure": "a calculated one from the Materials Project"}, "ground_state": {"method": "r²SCAN", "program": "dft", "energy_above_hull_meV_per_atom": 0, "magnetic_order": "antiferromagnetic", "kind_of_order_is_decided_in_this_method": false}, "notes_on_the_results": {"notes": ["If it's really a metal, free electrons largely hide the infrared lines.", "A separate calculation of its harmonic spectrum, by frozen waves, found no imaginary mode at its own wavevectors.", "The remaining notes are on the crystal's structure and ground state.", "The magnetic order is undecided, since the lowest states are too close to rank with confidence. DFT often gives a metal weak moments that the real one lacks, so this one's may not be real.", "In its magnetic order, a distortion shifts atoms by up to 0.01 Å, which is averaged out in the structure that is given."]}, "run_times": {"this_property": ["r²SCAN relaxation in a fixed cell, 6 runs (28 atoms, 180 k-points, spin-polarised): from 55 s (1 step) to 2.3 min (3 steps) on 16 vCPUs, summing to 9.3 min.", "r²SCAN finite-difference Γ-point phonons with their ground state, 3 runs (28 atoms, 180 k-points, spin-polarised): 3.7 to 4.0 h each on 16 vCPUs (AMD EPYC), summing to 12 h.", "Together these used 188 vCPU-hours."]}}